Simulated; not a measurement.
{"capacitor": "A film of polar (Pca2₁) ZrO₂ (001), 8 cation planes thick, at the polar bulk's lattice, between Ta-ended TaC(111) electrodes", "model": "It's a periodic stack at 0 K, which starts as one domain with abrupt, coherent interfaces, though the search may move their outermost anions. One slab of the electrode joins the film's top to the next image's bottom, which shorts the capacitor. The cell's area is 80.0 Å², each plane has 6 of the film's cations, and the electrodes are strained onto it. Unless a change is named, the film starts stoichiometric, with each face ending in half of a plane of O, one for each outermost cation. Polarisation is counted from the cubic fluorite's, with every O kept between its two planes of cations.", "method": "Plane-wave PAW DFT in VASP 6.6.1 at 520 eV, with 2 irreducible k-points, Gaussian smearing of 0.15 eV and no spin. For each face the learned potential PET-MAD proposed structures, from a basin-hopping search of the registry and the outermost atoms' places, at one orientation of the electrode. Where it found several low ones, they were ranked by three DFT steps each, in a film of 6 cation planes whose middle was held as in the bulk. The whole stack's atoms and its third cell vector were then relaxed in r²SCAN+rVV10, with PET-MAD proposing the steps. Every other method is a single point on that structure. A barrier is the distance from the Fermi level to the film's band edge, extrapolated to its outermost cations along the straight line of the electrostatic potential at its middle's atoms, whose slope is the field. In a polar (001) fluorite that line is fitted with a tail from each face, which falls to 31% a plane, so its field is the one that the middle would have without the faces' distortions. r²SCAN+rVV10's edges are those of a crystal that repeats the film's middle, on a Γ-centred mesh and without spin–orbit coupling. Each other method's edges are those, moved by its difference from r²SCAN+rVV10 in the bulk. r²SCAN+rVV10, PBEsol, LDA and RPBE, whose gaps are too small, are each self-consistent in the whole stack, as is TASK, whose gap is wider. The values with HSE06's edges keep r²SCAN+rVV10's potential and Fermi level in the stack. The polarisation is the Berry phase of the crystal that repeats the middle, and the displacement field adds the electrons' response to the film's field, by PBEsol's optical permittivity. A layer's offset is null where it lacks a fifth or more of the bulk's anions. A contact is a pair within 1.2 times the sum of its covalent radii, and isn't a bond where anions lie between two metals.", "known_errors": "These ideal interfaces miss our marks against measured ones, which are rough, oxidised and full of defects. Our 52 barriers with HSE06's edges are a mean of 0.6 eV (28%) off, counting three that we couldn't calculate as wholly wrong, and their changes between electrodes 0.47 eV (94%), with 71% of signs right. In GaN the Fermi level always came out too near the valence band, by up to 1.2 eV. In our own tests, HSE06 in the whole stack differed from its edges alone by a mean of 0.15 eV, and by up to 0.7 (25%). An electrode twice as thick moved two stacks' barriers by up to 0.07 eV (3%), and Quantum ESPRESSO matched VASP's PBEsol barriers to a mean of 0.01 eV (under 1%). The barriers' changes on switching also miss our mark. Eight are a mean of 0.7 eV (130%) from measured ones, which is worse than guessing no change. SrRuO₃'s screening length on BaTiO₃ is 2.1 and 3.4 times two measured ones. An electrode twice as thick moved two stacks' changes by 0.05 eV (14 and 10%). Faces of nearly the same energy can have very different barriers, and the search can miss a lower one. Between HfO₂, Hf₀.₅Zr₀.₅O₂ and ZrO₂ on one electrode, beyond the usual shift between those films, 30% of the barriers differed by over 0.25 eV (14% of their mean), and the worst by 2.5 eV, which can reverse the change on switching. So such a difference may come from the face that was found, and not from the film or electrode.", "numerical_checks": "The relaxation took 7 DFT points, and left a largest force of 0.021 eV/Å. With the faces' tails fitted, r²SCAN+rVV10's voltage across the film, as the top's barrier less the bottom's, is 0.77 V, where a plain line gives 0.57. A single point with spin ended with moments of up to 0.16 µB, on Ta, and an energy 0.030 eV a cell lower. A finer k-mesh moves PBEsol's barriers by up to 0.014 eV (0.4% of its gap), and the voltage across the film from 0.730 to 0.718 V (by 2%). Spin moves r²SCAN+rVV10's barriers by up to 0.032 eV (0.7% of its gap), and the voltage across the film from 0.770 to 0.801 V (by 4%).", "the_film's_bulk": {"lattice": "stress-free", "atoms_in_its_cell": 12, "that_cell's_r²SCAN+rVV10_edges_A": [5.269, 5.059, 5.081], "angles_deg": [90.0, 90.0, 90.0], "gaps_eV": {"r²SCAN+rVV10": 4.39, "PBEsol": 3.83, "LDA": 3.79, "RPBE": 3.93, "TASK": 5.1, "HSE06": 5.53}, "the_polar_phase's_r²SCAN+rVV10_polarisation_across_the_film_uC_per_cm2": 54.3, "its_PBEsol_optical_permittivity": 5.43}, "the_electrodes": {"crystal": "rock-salt TaC", "face": "Ta-ended TaC(111)", "r²SCAN+rVV10_bulk_a_b_c_A": [4.454, 4.454, 4.454], "principal_strains_to_fit_the_film_percent": [-3.4, -3.6], "atomic_planes": 7, "atoms_in_its_first_plane": {"Ta": 10}}, "on_switching": {"about": "The downward state is the upward one inverted. Each polarity has its own lowest interfaces, so these include any change in their bonding or registry, which a real electrode may not follow. The effective screening length is ε₀ times the barrier's change over the displacement field's, and is negative where that bonding outweighs the imperfect screening.", "either_electrode": {"electron_barrier_with_the_polarisation_pointing_away_less_towards_it_eV": {"r²SCAN+rVV10": -0.77, "PBEsol": -0.73, "LDA": -0.72, "RPBE": -0.76, "TASK": -0.83, "the_methods_agree_in_sign": "yes", "PBEsol_on_a_finer_k-mesh": -0.72, "r²SCAN+rVV10_with_spin": -0.8}, "r²SCAN+rVV10_effective_screening_length_A": -0.054}}, "polarised_upwards": {"outcome": "It stays polar, with 113% of the bulk's polarisation across its middle.", "between_the_outermost_cation_planes_A": 17.68, "barriers_at_the_bottom_and_top_eV": {"HSE06's edges on r²SCAN+rVV10's line-up": {"for_electrons": [1.28, 2.05], "for_holes": [4.29, 3.52]}, "r²SCAN+rVV10": {"for_electrons": [0.87, 1.64], "for_holes": [3.56, 2.79]}, "PBEsol": {"for_electrons": [0.69, 1.42], "for_holes": [3.18, 2.45]}, "LDA": {"for_electrons": [0.65, 1.37], "for_holes": [3.17, 2.45]}, "RPBE": {"for_electrons": [0.72, 1.48], "for_holes": [3.24, 2.48]}, "TASK": {"for_electrons": [1.1, 1.94], "for_holes": [4.03, 3.2]}, "PBEsol_on_a_finer_k-mesh": {"for_electrons": [0.7, 1.42], "for_holes": [3.16, 2.44]}, "r²SCAN+rVV10_with_spin": {"for_electrons": [0.84, 1.64], "for_holes": [3.59, 2.79]}}, "upward_field_in_the_film_MV_per_cm": {"r²SCAN+rVV10": 4.4, "PBEsol": 4.1, "LDA": 4.1, "RPBE": 4.3, "TASK": 4.7}, "r²SCAN+rVV10_in_the_middle": {"upward_polarisation_of_its_structure_at_no_field_uC_per_cm2": 61.3, "upward_displacement_field_uC_per_cm2": 63.4, "strain_across_the_film_percent": -0.4}, "r²SCAN+rVV10_cation_planes_from_the_bottom": {"height_A": [0.0, 2.5, 5.04, 7.58, 10.11, 12.64, 15.16, 17.68], "cations'_offset_above_their_layer's_anions_A": [null, 0.3, 0.32, 0.32, 0.33, 0.33, 0.33, null], "that_offset_in_the_bulk_A": [0.29, 0.29, 0.29, 0.29, 0.29, 0.29, 0.29, 0.29], "states_at_the_Fermi_level_per_eV_and_cation": [0.19, 0.012, 0.00087, 8.4e-05, 4.6e-05, 0.00061, 0.0063, 0.14], "cations'_mean_Bader_charge_e": [2.36, 2.67, 2.68, 2.68, 2.68, 2.68, 2.67, 2.19]}, "r²SCAN+rVV10_interfaces": {"bottom": {"outermost_cations_to_the_electrode's_first_plane_A": 2.94, "that_plane's_buckling_A": 0.14, "outermost_non-metals'_heights_beyond_those_cations_A": {"O": [1.46, 1.57, 1.58, 1.61, 1.63, 1.64]}, "contacts_from_the_film_to_the_electrode": [{"pair": "O–Ta", "per_nm2": 22.5, "shortest_and_mean_A": [2.12, 2.22]}, {"pair": "Zr–Ta", "per_nm2": 23.8, "shortest_and_mean_A": [3.0, 3.54]}], "Bader_charge_of_the_electrode's_nearer_half_e_per_nm2": 5.12, "outermost_non-metals'_mean_Bader_charges_e": {"O": -1.35}, "search": "PET-MAD relaxed 192 structures, and DFT tried 4. In J/m² over the chosen one they had 0.04, 0.12, 0.00, 0.19 in r²SCAN+rVV10, roughly, and -0.08, -0.02, 0.00, 0.09 on PET-MAD."}, "top": {"outermost_cations_to_the_electrode's_first_plane_A": 2.63, "that_plane's_buckling_A": 0.2, "outermost_non-metals'_heights_beyond_those_cations_A": {"O": [0.4, 0.4, 0.58, 0.6, 0.94, 0.95]}, "contacts_from_the_film_to_the_electrode": [{"pair": "O–Ta", "per_nm2": 10.0, "shortest_and_mean_A": [2.08, 2.19]}, {"pair": "Zr–Ta", "per_nm2": 30.0, "shortest_and_mean_A": [2.93, 3.4]}], "Bader_charge_of_the_electrode's_nearer_half_e_per_nm2": 1.08, "outermost_non-metals'_mean_Bader_charges_e": {"O": -1.34}, "search": "PET-MAD relaxed 192 structures, and DFT tried 4. In J/m² over the chosen one they had 0.01, 0.00, 0.06, 0.05 in r²SCAN+rVV10, roughly, and -0.01, 0.00, 0.05, 0.06 on PET-MAD."}}, "r²SCAN+rVV10_structure": {"formula": "O96Zr48Ta40C30", "cell_A": [[5.269, 0.0, 0.0], [0.0, 15.177, 0.0], [-0.24, -4.696, 31.045]], "only_these_atoms_are_printed": "those from 0.7 Å inside the outermost cations' planes to 3.7 Å outside", "atoms_x_y_z_A": "Ta 1.83 1.70 -3.01; Ta 4.49 3.17 -2.99; Ta 4.45 0.23 -2.98; Ta 1.87 4.66 -2.97; Ta 4.46 6.16 -2.95; Ta 1.77 7.65 -2.93; Ta 1.83 13.92 -2.93; Ta 4.43 9.23 -2.91; Ta 4.44 12.43 -2.89; Ta 1.82 10.84 -2.87; O 0.91 0.26 -1.64; O 3.57 1.77 -1.63; O 0.94 5.99 -1.61; O 3.70 4.57 -1.58; O 1.07 3.20 -1.57; O 3.61 14.06 -1.46; Zr 2.45 12.63 -0.08; Zr 5.08 10.14 -0.05; Zr 2.46 7.70 -0.01; Zr 5.10 5.10 0.02; Zr 2.43 2.57 0.04; Zr 5.01 15.13 0.08; Zr 0.19 2.66 17.64; Zr 2.81 4.98 17.65; Zr 5.23 12.68 17.66; Zr 2.60 10.12 17.67; Zr 2.81 15.02 17.73; Zr 0.17 7.80 17.75; O 1.83 11.98 18.08; O 4.48 10.81 18.08; O 4.19 1.26 18.27; O 1.54 6.37 18.28; O 1.60 1.40 18.63; O 4.22 6.26 18.64; Ta 1.66 12.14 20.20; Ta 4.28 10.64 20.21; Ta 1.55 3.05 20.32; Ta 4.21 1.57 20.32; Ta 4.18 4.61 20.33; Ta 4.23 13.70 20.33; Ta 1.56 6.09 20.35; Ta 1.58 9.10 20.36; Ta 1.56 0.09 20.37; Ta 4.18 7.55 20.39"}}, "run_times": ["r²SCAN+rVV10 relaxation of the film's bulk crystal in VASP (12 atoms): 608 s on 32 vCPUs (AMD EPYC).", "r²SCAN+rVV10, PBEsol, LDA, RPBE, TASK band edges of the film's bulk crystal in VASP (12 atoms): 92 s on 32 vCPUs (AMD EPYC).", "HSE06 band edges of the film's bulk crystal in VASP (12 atoms): 2,387 s on 32 vCPUs (AMD EPYC).", "r²SCAN+rVV10 Berry phases and PBEsol optical permittivity of the film's bulk crystal in VASP (12 atoms): 736 s on 32 vCPUs (AMD EPYC).", "r²SCAN+rVV10 relaxation of an electrode's bulk crystal in VASP (8 atoms): 668 s on 16 vCPUs (AMD EPYC).", "search for an interface's structure with the learned potential PET-MAD, 2 runs (142 atoms): 478 to 856 s each on 32 vCPUs (AMD EPYC, Intel Xeon).", "first relaxation of a capacitor with the learned potential PET-MAD, 8 runs (178 to 214 atoms): 14 to 25 s each on 8 vCPUs (Intel Xeon).", "r²SCAN+rVV10 relaxation of a capacitor in VASP, with steps from PET-MAD, 8 runs (178 to 214 atoms): 1,724 to 5,682 s each on 32 vCPUs (AMD EPYC, Intel Xeon).", "r²SCAN+rVV10 single point of a capacitor in VASP, with Bader charges by critic2 (214 atoms): 1,473 s on 32 vCPUs (AMD EPYC).", "PBEsol, LDA, RPBE single points of a capacitor in VASP (214 atoms): 1,575 s on 32 vCPUs (Intel Xeon).", "PBEsol single point of a capacitor in VASP (214 atoms): 1,477 s on 32 vCPUs (AMD EPYC).", "r²SCAN+rVV10 single point of a capacitor with spin in VASP (214 atoms): 3,544 s on 32 vCPUs (AMD EPYC).", "TASK single point of a capacitor in VASP (214 atoms): 1,824 s on 32 vCPUs (AMD EPYC).", "r²SCAN+rVV10 band edges and Berry phase of a crystal that repeats the film's middle in VASP (12 atoms): 104 s on 32 vCPUs (AMD EPYC)."]}